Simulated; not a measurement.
{"formula": "Eu5V3O7S6", "space_group": "Pmmn", "property": "magnetic ground state among collinear orders", "method": {"name": "r²SCAN", "program": "dft", "known_error": "On oxides and halides that come out as metals without a U in our tests, it told rightly whether a magnet has a net moment or is an antiferromagnet in 25 of 44, and gave moments to 32 of 38 that have no magnetic order. Its competing phases and elements may have used any of our builds. Put on one zero, their energies agreed within 0.13 meV per atom in nine of ten, but about one magnetic run in fifty ended in another state."}, "notes": ["The moments are spins alone, and a site's is that within a sphere whose radius is about 0.4 of its atom's shortest bond.", "A label such as Eu1 counts that element's sites, in the structure's order.", "The polarisation is averaged over about 0.1 eV.", "r²SCAN can make the volume of a compound of divalent Eu 5% too small. It also binds trivalent Eu too weakly, by about 0.6 eV for each Eu atom beyond its usual error, in our test against measurement.", "r²SCAN can give a metal moments that are too large, or that the real one lacks, and can choose the wrong order."], "caution": "Some of these results are doubtful; see the notes after them.", "structure": {"origin_choice": 2, "cell": {"a": 3.704, "b": 17.667, "c": 10.102}, "sites": [["Eu", "2a", 0.25, 0.25, 0.229], ["Eu", "4e", 0.25, 0.0866, 0.5897], ["Eu", "4e", 0.25, 0.6374, 0.0283], ["V", "2b", 0.25, 0.75, 0.3148], ["V", "4e", 0.25, 0.0566, 0.2481], ["O", "2b", 0.25, 0.75, 0.9014], ["O", "4e", 0.25, 0.1267, 0.1161], ["O", "4e", 0.25, 0.5, 0.3948], ["O", "4e", 0.25, 0.6494, 0.2906], ["S", "2a", 0.25, 0.25, 0.5355], ["S", "2a", 0.25, 0.25, 0.8586], ["S", "4e", 0.25, 0.0144, 0.8525], ["S", "4e", 0.25, 0.6316, 0.6441]], "relaxed_in": "r²SCAN", "starting_structure": "a measured one from the Crystallography Open Database"}, "values": {"magnetic_order": "ferromagnetic", "kind_of_order_is_decided_in_this_method": false, "net_moment_μB_per_formula_unit": 34.0, "magnetisation_T": 1.2, "site_moments_μB": {"Eu1": 6.1, "Eu2": 6.22, "Eu3": 6.23, "V1": 0.65, "V2": 0.74, "O1": -0.14, "O2": -0.08, "O3": -0.09, "O4": -0.08, "S1": -0.08, "S2": -0.07, "S3": -0.05, "S4": -0.06}, "spin_polarisation_at_fermi_level_percent": 100, "whole_band_gap_of_the_insulating_spin_eV": 1.51, "list_of_orders": [{"order": "parallel spins", "energy_meV_per_magnetic_atom": 0}, {"order": "spins opposed in none of the V1–V1 pairs at 3.70 Å, none of the V1–V2 pairs at 5.46 Å, all of the V2–V2 pairs at 5.71 Å, none of the Eu1–Eu3 pairs at 3.76 Å and none of the Eu3–Eu3 pairs at 3.98 Å", "energy_meV_per_magnetic_atom": 1.1}, {"order": "spins opposed in none of the V1–V1 pairs at 3.70 Å, none of the V1–V2 pairs at 5.46 Å, none of the V2–V2 pairs at 5.71 Å, half of the Eu1–Eu3 pairs at 3.76 Å and none of the Eu3–Eu3 pairs at 3.98 Å", "energy_meV_per_magnetic_atom": 2.4}, {"order": "Eu opposed to V", "energy_meV_per_magnetic_atom": 11.6}, {"order": "spins opposed in all of the V1–V1 pairs at 3.70 Å, none of the V1–V2 pairs at 5.46 Å, half of the V2–V2 pairs at 5.71 Å, half of the Eu1–Eu3 pairs at 3.76 Å and none of the Eu3–Eu3 pairs at 3.98 Å", "energy_meV_per_magnetic_atom": 16.8}]}, "ground_state": {"method": "r²SCAN", "program": "dft", "energy_above_hull_meV_per_atom": 20}, "notes_on_the_results": {"notes": ["By their coarse meshes of k-points, the list's energies can be several meV off.", "Its Eu has a moment of about 6 μB, which marks it as trivalent, or nearly so. The real trivalent ion has no moment in its ground state, since its orbital moment, which is left out here, cancels its spin. r²SCAN also puts its one empty majority-spin 4f level at or just above the Fermi level, which closes any real gap or makes it far too narrow.", "The magnetic order is undecided, since the lowest states are too close to rank with confidence. One of them has opposed spins and no net moment, and the values are for another.", "This is the lowest state found from 64 collinear starts. The list's distances and energies, per Eu or V atom, are from rougher runs with fewer k-points, on the structure relaxed from parallel spins. With the full k-points, and relaxed only where that promised a gain, the best other state lies 1.1 meV per Eu or V atom higher. The list leaves out further states, from +3.7 up.", "It is a half-metal, with its gap in the minority spin. r²SCAN puts europium's filled 4f states too high, which often closes a gap, and then makes its magnetic order and spin polarisation unreliable. In that functional the crystal's electrons nearly fill whole bands, so the real one may well be a semiconductor."]}}